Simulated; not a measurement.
{"formula": "VMoTe4", "space_group": "P-6m2", "property": "orbital make-up of the electronic states", "method": {"name": "r²SCAN+rVV10, with Löwdin's projections of the states", "program": "our DFT code", "known_error": "In our tests on 61 crystals, our DFT code and VASP agreed within 0.05 eV on a centre and 1 point on a share nine times in ten, but another choice of orbitals often changes a share by 10 to 60% of itself, and typically moves a centre by 0.1 eV, or by 0.3 for an early metal's d and 0.7 for a metal's p."}, "notes": ["Our DFT code projects the states on free atoms' orbitals, made orthogonal by Löwdin's method, and our own script averages over energy, so counts and shares are approximate.", "A shell's centre is the mean energy of the middle 80% of its filled states, over all its element's atoms, and its marks are the means around their 10% and 90% points. Its count includes its share of the bonds, so a formally empty shell has one too.", "Energies are from the valence-band top, and states are counted down to −17 eV. A shell may have gaps between its marks, so its centre is a mean and needn't be a level. Weight in a distant band can pull a mark far out, and the centre too.", "The shares of the highest filled and the lowest empty state are means over any states that are degenerate with them. Those within 0.3 eV can differ, since a flatter band nearby can outweigh that state.", "The rest of the states lies in shells that aren't named, such as most elements' outer s, or in no orbital, as between the atoms. Most metals' empty p shells aren't projected on, so their neighbours' counts and shares take in part of that weight.", "These states are calculated without spin–orbit coupling, which would split Te 5p.", "The remaining notes are on the crystal's structure and ground state.", "r²SCAN+rVV10 can choose the wrong magnetic order, or give one to a crystal that really has none."], "caution": "The crystal's structure or ground state is in some doubt; see the notes after the results.", "structure": {"cell": {"a": 3.571, "c": 14.067}, "sites": [["V", "1a", 0, 0, 0], ["Mo", "1d", "1/3", "2/3", 0.5], ["Te", "2g", 0, 0, 0.3732], ["Te", "2h", "1/3", "2/3", 0.1239]], "relaxed_in": "r²SCAN+rVV10", "starting_structure": "a calculated one from the Open Quantum Materials Database"}, "values": {"filled_shells": {"V 3d": {"electrons_per_atom": 3.9, "centre_eV": -1.79, "lower_mark_eV": -4.7, "upper_mark_eV": -0.7}, "Mo 4d": {"electrons_per_atom": 5.4, "centre_eV": -2.28, "lower_mark_eV": -6.0, "upper_mark_eV": -0.6}, "Te 5s": {"electrons_per_atom": 1.8, "centre_eV": -11.3, "lower_mark_eV": -12.4, "upper_mark_eV": -7.3}, "Te 5p": {"electrons_per_atom": 4.2, "centre_eV": -2.97, "lower_mark_eV": -5.1, "upper_mark_eV": -1.0}}, "shares_within_0.3_eV_of_the_valence_band_top_percent": {"Te 5p": 46, "Mo 4d": 41, "V 3d": 9, "Te 5s": 2, "the rest": 2}, "shares_within_0.3_eV_of_the_conduction_band_bottom_percent": {"V 3d": 83, "Te 5p": 9, "Mo 4d": 1, "the rest": 7}, "shares_of_the_highest_filled_state_percent": {"Mo 4d": 54, "Te 5p": 40, "Te 5s": 4, "the rest": 3}, "shares_of_the_lowest_empty_state_percent": {"V 3d": 88, "Te 5p": 6, "the rest": 6}, "other_spins_edge_below_the_valence_band_top_eV": 0.02, "other_spins_edge_above_the_conduction_band_bottom_eV": 0.1, "top_and_bottom_have_opposite_spins": false}, "ground_state": {"method": "r²SCAN+rVV10", "program": "our DFT code", "energy_above_hull_meV_per_atom": 70, "magnetic_order": "ferromagnetic", "kind_of_order_is_decided_in_this_method": false}, "notes_on_the_results": {"notes": ["The remaining notes are on the crystal's structure and ground state.", "The magnetic order is undecided, since the lowest states are too close to rank with confidence.", "Calculated moments can open a gap as narrow as this crystal's in one that is really a metal, as r²SCAN's do in TaSe₂, though a real gap may also be wider."]}, "run_times": {"this_property": ["Our DFT code, r²SCAN+rVV10 single point with density of states (6 atoms, 300 k-points, 1,296-point k-mesh for the density of states, spin-polarised): 33 s on 16 vCPUs (AMD EPYC)."]}}